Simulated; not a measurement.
{"formula": "Ti4Mn3Co", "space_group": "Pmmm", "property": "magnetic ordering temperature, exchange couplings and magnons", "method": {"name": "r²SCAN linear response, with a classical Monte Carlo", "program": "The DFT code and UppASD 6.0.2"}, "notes": ["The spins are turned slightly, with all the electrons free to relax, and the energy is mapped on E = −Σ J e·e over pairs of unit vectors, so a positive J favours parallel spins.", "The Curie–Weiss temperature is much rougher than an ordering temperature, and can have the wrong sign where couplings compete.", "A coupling's neighbours are the number of such pairs that an atom of its first site has, on average.", "An element's sites are numbered as they come in the structure.", "The remaining notes are on the crystal's structure and ground state.", "r²SCAN puts the magnetic metals Cr, Fe and Co too low in energy beside many of their compounds, so one that has been made can seem unstable, most of all where that element is among its competing phases.", "r²SCAN can give a metal moments that are too large, or that the real one lacks, and can choose the wrong order."], "caution": "Some of these results are doubtful; see the notes after them.", "structure": {"cell": {"a": 3.005, "b": 4.265, "c": 8.561}, "sites": [["Ti", "1a", 0, 0, 0], ["Ti", "1c", 0, 0, 0.5], ["Ti", "2r", 0, 0.5, 0.255], ["Mn", "1f", 0.5, 0.5, 0], ["Mn", "2s", 0.5, 0, 0.247], ["Co", "1h", 0.5, 0.5, 0.5]], "relaxed_in": "r²SCAN", "starting_structure": "a calculated one from the Alexandria database"}, "values": {"curie_temperature_K": 918, "mean_field_temperature_K": 1170, "curie_weiss_temperature_K": 1090, "model_keeps_the_order": true, "magnon_bandwidth_meV": 684, "spin_wave_stiffness_meV_Å2": 1720, "exchange_stiffness_pJ_per_m": 20, "mean_spins_with_what_they_induce_μB": {"Mn1": 1.34, "Mn2": 1.76, "Co": 1.12}, "chief_couplings": [{"pair": "Mn1–Mn2", "distance_Å": 3.0, "neighbours": 4, "J_meV": 41.5}, {"pair": "Mn1–Mn2", "distance_Å": 4.25, "neighbours": 8, "J_meV": 5.9}, {"pair": "Mn1–Mn1", "distance_Å": 3.0, "neighbours": 2, "J_meV": 36.6}, {"pair": "Mn2–Mn2", "distance_Å": 3.0, "neighbours": 2, "J_meV": 28.0}, {"pair": "Mn2–Mn2", "distance_Å": 4.23, "neighbours": 1, "J_meV": 11.2}, {"pair": "Co–Co", "distance_Å": 3.0, "neighbours": 2, "J_meV": 25.3}, {"pair": "Mn2–Co", "distance_Å": 3.04, "neighbours": 2, "J_meV": 21.2}]}, "ground_state": {"method": "r²SCAN", "program": "dft", "energy_above_hull_meV_per_atom": 16, "magnetic_order": "ferrimagnetic"}, "notes_on_the_results": {"notes": ["In this calculation it is a metal. The moments on Ti1 (1.03 μB), Ti2 (0.79 μB) and Ti3 (0.93 μB) count as induced, and not as spins. Induced moments are by Hirshfeld's partitioning. The spins of Mn2 and Co are given the atoms' own moments, by Hirshfeld's partitioning, since the DFT code's figure for the moment that turns with each is much smaller, or of the other sign. The magnons depend on that choice, and are rough.", "All of one atom's couplings add up to: Mn1 +353, Mn2 +297, Co +160 meV. The model fades them out between 12 and 24 Å, and each sum is of the faded ones, though the chief couplings are given whole. Couplings that aren't listed change these sums markedly.", "In the model this order is stable against every small turn, so no spiral, canting or other order lies lower.", "Pairs with the small moments of Co carry 34% of the couplings. Such moments change their size as they turn, which the model leaves out, so the temperatures are rough.", "The magnons are from linear spin-wave theory without anisotropy. Their stiffness is the geometric mean of three principal values that run from 1300 to 2200 meV Å². The stiffness is for the crystal's own net moment, which is 0.54 times the sum of the model's spins. The higher magnons would be broadened by the electrons' spin flips.", "The response is on a k-mesh of 768 points, with a smearing of 0.1 eV.", "A metal's distant couplings converge slowly. In our test on 142 metals of up to 16 atoms, by the force theorem, a k-mesh 1.5 times as fine, with the couplings faded out by 36 Å, changed the mean-field temperature by a median 1%. It changed those stiffnesses and magnon speeds that we would give as values by a median 3%, and one in ten by over 14%, and it reversed the order's stability against small turns in 9 of the metals."]}, "run_times": {"this_property": ["r²SCAN single point (8 atoms, 140 k-points, spin-polarised, light settings): 12 s on 4 vCPUs (AMD EPYC).", "r²SCAN single point with exchange couplings (8 atoms, 768 k-points, spin-polarised): 7.5 min on 8 vCPUs (Intel Xeon).", "UppASD, classical Heisenberg Monte Carlo temperature scan with the model's ground state and spin waves (4 spins and 4,204 couplings per cell, supercells of some thousands of spins): 7.1 min on 4 vCPUs (AMD EPYC).", "Together these used 89 vCPU-minutes."]}}